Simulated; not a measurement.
{"stack_from_the_bottom_up": "Ru(0001) | Ir(111), in a second orientation", "subject": "The electrical resistance and the adhesion of a clean, sharp join of two conductors, as at the floor of a via in a chip's wiring.", "series": ["Sharp joins of Ir and Ru (what changes is their faces or their orientation, and with those the strains of the match)"], "method": {"structure": "Plane-wave PAW r²SCAN in our DFT code, at 0 K, with a smooth cutoff centred on 570 eV and no spin–orbit coupling. The slab has 70 atoms and 45 Å², with vacuum beyond it and a dipole correction. Its crystals share one plane lattice, at which each bulk was relaxed along the normal. Each lead's outer planes keep that bulk's spacing, and the upper ones move as one block. The rest was relaxed with 16 k-points in the plane and 0.2 eV of Gaussian smearing, without spin.", "search": "The learned potentials PET-MAD-XS and PET-MAD proposed forms, in 405 relaxations and short anneals. Those varied each crystal's translation and twin, and the number of each lead's atoms at its face (by whole formula units), which come from or go to its bulk. 2 of 2 independent searches ended within 0.01 J/m² of PET-MAD's lowest. r²SCAN relaxed 4 forms, and the lowest that kept both leads' crystals whole is given. The faces, their terminations and orientation, and the repeat were chosen, and not searched. The interfaces were kept sharp, so mixing and reaction weren't tried.", "resistance": "Landauer transmission at zero bias between two semi-infinite perfect crystals, from plane-wave PAW DFT in our DFT code, in r²SCAN, PBEsol, LAK (the meta-GGA of Lebeda, Aschebrock and Kümmel) and PBEsol+SOC (with spin–orbit coupling), all on one structure. The junction's potential comes from a slab of 140 atoms, with about 15 Å or more of each crystal, k-points that span 38 Å or more, a Gaussian smearing of 0.1 eV and no search for lower electronic states. Each crystal's potential comes from a bulk run of its own. The plane waves fade out smoothly around 570 eV in r²SCAN, 360 eV in PBEsol, 570 eV in LAK and 360 eV in PBEsol+SOC. The conductance per area, G, is averaged over the electrons' energies at 300 K, with the atoms at rest, and is summed over 130 inequivalent k-points in r²SCAN, on a fixed mesh of 16×16. With G₁ and G₂ the perfect crystals' ballistic conductances, the specific resistance is 1/G − (1/G₁ + 1/G₂)/2, a formula that takes the arriving electrons' directions to be randomised. 1 fΩ m² is 10⁻¹⁵ Ω m².", "adhesion": "The work of adhesion parts two materials. A bare lead is left with a perfect, pure face, for which any atoms come from or go to its bulk. Each half keeps the stack's plane lattice, and was shaken and relaxed by r²SCAN, with no search for reconstructions. The energies are single points with 36 k-points and 0.15 eV of smearing, extrapolated to none, each with a search for lower electronic states, which tries other magnetic orders in r²SCAN only. PBEsol and RPBE use r²SCAN's structures, scaled evenly to their own mean volume of the two leads."}, "checks_and_errors": {"resistance": "This method missed its lab check. On sharp joins of 27 pairs of elemental metals, the main method differed from the resistances measured in cold, mostly sputtered multilayers by a factor of 1.8 on average, with 16 too high, and several off by over threefold. A magnet counted by a quarter of the sum of its two spins' resistances. Without the 4 pairs that mix most in those samples the mean factor was 1.6. Where two pairs' measurements differ by over 75%, it ordered them rightly 83% of the time. Through a layer of h-BN it was many orders of magnitude under the one measurement, whose transferred sheet may not have been in clean contact. We found no usable measurement for a conducting liner, a residue or a compound's join. As a second code, SIESTA with TBtrans repeated 88 of our smaller junctions in PBEsol, on the same structures and by the same formula. Of those, 53 had a liner or residue, and 81 were drawn at random. It gave no result on 2 more. It hadn't finished 2 more. Our DFT code's whole resistance differed from SIESTA's by a median 1.9%, and by at most 17%.", "adhesion": "Works of adhesion missed our lab check, on 12 similar pairs, nearly all with Cu. Clean cells at 0 K differed from the measurements, most of which were made hot, by 99% of their size on average (10 too high).", "our_tests_of_these_stacks": "In 12 stacks, longer leads with refined k-points moved the resistance by under 4%, but by 9% through graphene. In eight, denser k-points moved the work by under 1%. Relaxing 4 Å more of each lead moved the work by up to 3%, and the resistance by up to 4% in six joins and by 5, 9 and 21% through three crystalline films. In 12 joins drawn at random, a search of twice the effort from another seed found a form over 0.01 J/m² lower once, by 0.02 J/m². Another orientation can change both values far more.", "limits": "A real join is often rough, mixed or contaminated. A small repeat has no widely spaced misfit dislocations, and fixes the crystals' orientation and strain."}, "layers_in_r²SCAN": {"lower Ru": {"crystal": "hcp", "surface_cells": 7, "principal_strains_in_the_plane_percent": [0.3, 0.3], "strain_along_the_normal_percent": -0.1}, "upper Ir": {"crystal": "fcc", "surface_cells": 7, "principal_strains_in_the_plane_percent": [-0.3, -0.3], "strain_along_the_normal_percent": 0.1, "least_angle_between_its_closest_rows_and_those_of_the_crystal_below_deg": 22}, "atoms_added_to_the_lower_and_the_upper_lead's_perfect_face": [0, 0]}, "resistance": {"by_method": {"r²SCAN": {"specific_resistance_fOhm_m2": 0.667, "conductance_per_fOhm_m2": 0.8151, "perfect_crystal's_ballistic_conductance_per_fOhm_m2": {"lower Ru": 1.68, "upper Ir": 1.91}, "percent_of_channels_reflected": {"lower Ru": 51.4, "upper Ir": 57.2}, "percent_that_must_reflect_for_want_of_a_channel_at_the_same_wavevector_of_this_cell": {"lower Ru": 3.0, "upper Ir": 15.0}, "change_in_the_resistance_on_every_other_k_point_percent": -0.2}, "PBEsol": {"specific_resistance_fOhm_m2": 0.658, "conductance_per_fOhm_m2": 0.8209, "perfect_crystal's_ballistic_conductance_per_fOhm_m2": {"lower Ru": 1.67, "upper Ir": 1.92}, "percent_of_channels_reflected": {"lower Ru": 50.7, "upper Ir": 57.3}, "percent_that_must_reflect_for_want_of_a_channel_at_the_same_wavevector_of_this_cell": {"lower Ru": 2.0, "upper Ir": 15.0}, "change_in_the_resistance_on_every_other_k_point_percent": -0.2}, "LAK": {"specific_resistance_fOhm_m2": 0.69, "conductance_per_fOhm_m2": 0.7981, "perfect_crystal's_ballistic_conductance_per_fOhm_m2": {"lower Ru": 1.69, "upper Ir": 1.88}, "percent_of_channels_reflected": {"lower Ru": 52.7, "upper Ir": 57.5}, "percent_that_must_reflect_for_want_of_a_channel_at_the_same_wavevector_of_this_cell": {"lower Ru": 4.0, "upper Ir": 13.0}, "change_in_the_resistance_on_every_other_k_point_percent": -0.3}, "PBEsol+SOC": {"specific_resistance_fOhm_m2": 0.687, "conductance_per_fOhm_m2": 0.7897, "perfect_crystal's_ballistic_conductance_per_fOhm_m2": {"lower Ru": 1.64, "upper Ir": 1.83}, "percent_of_channels_reflected": {"lower Ru": 51.8, "upper Ir": 56.7}, "percent_that_must_reflect_for_want_of_a_channel_at_the_same_wavevector_of_this_cell": {"lower Ru": 4.0, "upper Ir": 14.0}, "change_in_the_resistance_on_every_other_k_point_percent": 0.1}}, "range_across_methods_as_percent_of_their_mean": 4.8, "what_it_adds_to_a_via_of_10_by_10_nm_in_r²SCAN_ohm": 6.67, "specific_resistance_if_the_join_scattered_every_electron_at_random_from_r²SCAN's_leads_fOhm_m2": 0.56}, "adhesion": {"lower Ru | upper Ir": {"work_of_adhesion_J_m2": {"r²SCAN": 4.74, "PBEsol": 5.06, "RPBE": 3.94}, "work_functions_of_the_parted_faces_in_r²SCAN_eV": {"lower half": 4.95, "upper half": 5.57}}}, "with_copper_for_comparison": {"Cu(111) | Ru(0001)": {"specific_resistance_fOhm_m2": {"r²SCAN": 1.05, "PBEsol": 1.06, "LAK": 1.04}, "work_of_adhesion_J_m2": {"r²SCAN": 3.33, "PBEsol": 3.56, "RPBE": 2.57}}, "Cu(111) | Ir(111)": {"specific_resistance_fOhm_m2": {"r²SCAN": 0.486, "PBEsol": 0.488, "LAK": 0.503, "PBEsol+SOC": 0.496}, "work_of_adhesion_J_m2": {"r²SCAN": 3.39, "PBEsol": 3.57, "RPBE": 2.62}}}, "bonds_and_charges_in_r²SCAN": {"lower Ru | upper Ir": {"spacing_of_the_two_first_layers_A": 2.15, "their_ranges_of_heights_A": [0.05, 0.15], "pairs_of_the_two_materials": {"Ru-Ir": {"shortest_A": 2.62, "within_3.43_A": {"per_nm2": 47.1, "mean_A": 2.66}}}, "atoms_at_the_interface": {"lower Ru": {"Ru": {"atoms": 7, "mean_bader_charge_e": 0.13}}, "upper Ir": {"Ir": {"atoms": 7, "mean_bader_charge_e": -0.12}}}}, "the leads' deeper relaxed planes": {"lower Ru": {"Ru": {"atoms": 14, "mean_bader_charge_e": 0.0}}, "upper Ir": {"Ir": {"atoms": 14, "mean_bader_charge_e": 0.0}}}, "net_bader_charge_e_per_nm2": {"lower Ru": 2.0, "upper Ir": -2.0}}, "structure": {"about": "The relaxed slab. Its first 14 atoms and its next 14 are perfect crystal, which the lower and the upper lead continue.", "cell_A": [[7.1742, 0.0, 0.0], [-3.5871, 6.213, 0.0], [0.0, 0.0, 33.0]], "atoms_A": [["Ru", 0.0, 0.0, 8.628], ["Ru", -0.512, 2.663, 8.628], ["Ru", -1.025, 5.325, 8.628], ["Ru", 2.05, 1.775, 8.628], ["Ru", 1.537, 4.438, 8.628], ["Ru", 4.612, 0.888, 8.628], ["Ru", 4.1, 3.55, 8.628], ["Ru", -2.562, 5.03, 6.5], ["Ru", 0.512, 1.479, 6.5], ["Ru", 0.0, 4.142, 6.5], ["Ru", 3.075, 0.592, 6.5], ["Ru", 2.562, 3.254, 6.5], ["Ru", 2.05, 5.917, 6.5], ["Ru", 5.124, 2.367, 6.5], ["Ir", 3.591, 0.298, 23.977], ["Ir", -2.558, 5.623, 23.977], ["Ir", 2.054, 4.736, 23.977], ["Ir", -0.509, 3.848, 23.977], ["Ir", 4.103, 2.961, 23.977], ["Ir", 1.541, 2.073, 23.977], ["Ir", 6.153, 1.185, 23.977], ["Ir", 4.616, 1.481, 26.2], ["Ir", 2.054, 0.594, 26.2], ["Ir", 3.078, 5.919, 26.2], ["Ir", 0.516, 5.032, 26.2], ["Ir", -2.046, 4.144, 26.2], ["Ir", 2.566, 3.256, 26.2], ["Ir", 0.004, 2.369, 26.2], ["Ru", -2.547, 5.015, 15.018], ["Ru", 0.527, 1.496, 15.0], ["Ru", 0.004, 4.158, 15.018], ["Ru", 3.057, 0.585, 15.018], ["Ru", 2.563, 3.252, 14.971], ["Ru", 2.059, 5.894, 15.0], ["Ru", 5.101, 2.368, 15.0], ["Ru", 0.005, 0.003, 12.895], ["Ru", -0.52, 2.664, 12.895], ["Ru", -1.025, 5.324, 12.918], ["Ru", 2.049, 1.772, 12.889], ["Ru", 1.535, 4.437, 12.889], ["Ru", 4.612, 0.879, 12.895], ["Ru", 4.101, 3.549, 12.889], ["Ru", -2.557, 5.028, 10.752], ["Ru", 0.514, 1.477, 10.751], ["Ru", -0.001, 4.142, 10.751], ["Ru", 3.075, 0.586, 10.751], ["Ru", 2.564, 3.252, 10.74], ["Ru", 2.051, 5.915, 10.751], ["Ru", 5.126, 2.365, 10.75], ["Ir", 4.101, 3.532, 17.165], ["Ir", -0.525, 2.659, 17.1], ["Ir", 4.619, 0.878, 17.1], ["Ir", 2.032, 1.781, 17.166], ["Ir", 0.001, 0.01, 17.099], ["Ir", 1.55, 4.445, 17.163], ["Ir", -1.026, 5.325, 17.251], ["Ir", -2.028, 4.144, 19.554], ["Ir", 2.569, 3.256, 19.448], ["Ir", 0.004, 2.357, 19.601], ["Ir", 4.628, 1.483, 19.602], ["Ir", 2.048, 0.579, 19.556], ["Ir", 3.072, 5.926, 19.603], ["Ir", 0.51, 5.045, 19.556], ["Ir", -1.019, 5.326, 21.789], ["Ir", 3.594, 4.432, 21.764], ["Ir", 1.036, 3.557, 21.764], ["Ir", -1.523, 2.672, 21.772], ["Ir", 3.074, 1.78, 21.764], ["Ir", 0.521, 0.878, 21.773], ["Ir", 5.119, 0.005, 21.773]]}, "run_times": ["r²SCAN relaxation of a bulk crystal, in our DFT code, 2 runs (1 to 2 atoms): 6 to 9 s each on 8 vCPUs (AMD EPYC).", "r²SCAN relaxation of the bulk crystals on their common plane lattice, in our DFT code (2 atoms): 20 s on 16 vCPUs (AMD EPYC).", "search for the stack's forms with the learned potentials PET-MAD-XS and PET-MAD, 2 runs (70 atoms): 201 to 288 s each on 16 vCPUs (AMD EPYC).", "r²SCAN relaxation of the stack, in our DFT code, 4 runs (70 atoms): 324 to 1,263 s each on 16 vCPUs (AMD EPYC, Intel Xeon).", "r²SCAN single point, in our DFT code, 3 runs (35 to 70 atoms): 487 to 1,551 s each on 16 vCPUs (AMD EPYC, Intel Xeon).", "r²SCAN relaxation of one of the parted halves, in our DFT code, 2 runs (35 atoms): 165 to 168 s each on 16 vCPUs (Intel Xeon).", "PBEsol relaxation of a bulk crystal, in our DFT code, 2 runs (1 to 2 atoms): 5 to 10 s each on 8 vCPUs (AMD EPYC).", "PBEsol single point, in our DFT code, 3 runs (35 to 70 atoms): 185 to 789 s each on 16 vCPUs (AMD EPYC).", "RPBE relaxation of a bulk crystal, in our DFT code, 2 runs (1 to 2 atoms): 5 to 11 s each on 8 vCPUs (AMD EPYC).", "RPBE single point, in our DFT code, 3 runs (35 to 70 atoms): 184 to 864 s each on 16 vCPUs (AMD EPYC, Intel Xeon).", "r²SCAN transmission in our DFT code (140 atoms): 91 s on one H100.", "PBEsol transmission in our DFT code (140 atoms): 76 s on one H100.", "LAK transmission in our DFT code (140 atoms): 96 s on one H100.", "PBEsol+SOC transmission in our DFT code (140 atoms): 353 s on one H100."]}